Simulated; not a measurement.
{"formula": "SrMg2CrN4", "space_group": "Pmn2_1", "property": "large polarons", "method": {"name": "r²SCAN, by Fröhlich's model and Feynman's solution of it, from the band masses, the Born charges and the vibrations at Γ", "program": "dft", "known_error": "In our tests on six simple semiconductors and halides, the electrons' coupling lay within 20% of the value that follows from measurements in five (listed by Devreese, arXiv:cond-mat/0004497) and was half of it in CuCl (whose measured phonon we took from memory), and holes, edges of d or f bands and compounds of Pb, Bi or Po weren't tested."}, "notes": ["Masses are in electron masses, at the polar phonons' energy from each band edge, and α is the Fröhlich coupling. The model leaves out short-range forces, which can trap a carrier whatever its α.", "Here k is in the reciprocal vectors of the cell that is given.", "The remaining notes are on the crystal's structure and ground state.", "The gap in r²SCAN is typically 20 to 30% too narrow, by our tests."], "caution": "Some of these results are doubtful; see the notes after them.", "structure": {"cell": {"a": 7.235, "b": 5.597, "c": 5.391}, "sites": [["Sr", "2a", 0, 0.1592, 0], ["Mg", "4b", 0.2433, 0.333, 0.4862], ["Cr", "2a", 0, 0.8011, 0.4772], ["N", "2a", 0, 0.1175, 0.512], ["N", "2a", 0, 0.739, 0.1604], ["N", "4b", 0.1924, 0.6755, 0.6116]], "relaxed_in": "r²SCAN", "starting_structure": "a calculated one from the Alexandria database"}, "values": {"electron_frohlich_coupling": 2.66, "electron_polaron_binding_meV": 191, "electron_polaron_mass_m_e": 5.8, "hole_frohlich_coupling": 2.06, "hole_polaron_binding_meV": 148, "hole_polaron_mass_m_e": 3.1, "mean_longitudinal_polar_phonon_meV": 70}, "ground_state": {"method": "r²SCAN", "program": "dft", "energy_above_hull_meV_per_atom": 43, "magnetic_order": "none"}, "notes_on_the_results": {"notes": ["ε∞ is 5.53 and ε₀ is 12.0, and 1/ε∞ − 1/ε₀, as a mean over directions, is 0.0974. The longitudinal polar modes that screen most lie between 38 and 112 meV.", "Electrons, at a point near k = (0.46, 0.37, 0.47): the conductivity mass is 3.0, and α uses ⟨√m⟩² = 3.5, over 2 bands. Summed over the polar modes, α is 2.66, and with a mean phonon of 69 meV the length √(ħ/2mω) is 3.9 Å. The polaron is bound by 191 meV, and its mass is 5.8. With the band's anisotropy, the coupling is taken to add to the polaron's mass as α = 3.12 would in a round band. The bands' mixing, which is left out, would make the polaron heavier. By direction and band, the masses run from about 1.3 to 15 or more, so one mass stands for them only roughly. So heavy a carrier, with so short a length, may really be a small polaron, which this model doesn't describe.", "Holes, at the zone-boundary point k = (0, 0.5, 0): the conductivity mass is 2.0, and α uses ⟨√m⟩² = 2.2. Summed over the polar modes, α is 2.06, and with a mean phonon of 70 meV the length √(ħ/2mω) is 5.0 Å. The polaron is bound by 148 meV, and its mass is 3.1. With the band's anisotropy, the coupling is taken to add to the polaron's mass as α = 2.38 would in a round band. By direction and band, the masses run from about 1.0 to 3.3 or more, so one mass stands for them only roughly. So heavy a carrier, with so short a length, may really be a small polaron, which this model doesn't describe. Another valley at a point near k = (0, 0.5, 0.31), 0.09 eV further from the gap, is left out."]}, "run_times": {"this_property": ["r²SCAN DFPT Γ-point phonons, permittivity and Born charges with their ground state (16 atoms, 72 k-points, further k-points of its own for the field's response): 31 s on 16 vCPUs (AMD EPYC).", "r²SCAN single point with band energies (16 atoms, 48 k-points, bands at 393 k-points): 31 s on 16 vCPUs (Intel Xeon).", "r²SCAN single point with band energies, 8 runs (16 atoms, 48 k-points): from 12 s (bands at 10 k-points) to 48 s (bands at 56 k-points) on 4 vCPUs (Intel Xeon), summing to 3.3 min.", "Together these used 30 vCPU-minutes."]}}